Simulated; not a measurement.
{"formula": "Ba3Ta2O7", "space_group": "I4/mmm", "property": "relaxed structure and formation energy", "method": {"name": "r²SCAN", "program": "dft", "known_error": "On oxides and halides in our tests, it missed measured formation enthalpies by 0.07 eV per atom and volumes by 1% on average. Its competing phases and elements may have used any of our builds. Put on one zero, their energies agreed within 0.13 meV per atom in nine of ten, but about one magnetic run in fifty ended in another state."}, "notes": ["A learned potential took the relaxation's first steps, and DFT finished it. No distortion of lower symmetry was looked for, except any that an order of spins or orbitals brings, so the crystal may be unstable against one.", "The values with spin–orbit coupling rest on a further run, with no atom moved. All the others leave it out.", "The hull is built from a list of measured and predicted phases of these elements, in the same method. Most of those were relaxed by a learned potential and then loosely by DFT, which in a few left the potential's cell as it was.", "In our tests the cohesive energies of 22 transition metals missed by 0.4 eV per atom on average, and a compound carries its elements' errors in proportion.", "The states at the Fermi level are averaged over about 0.1 eV.", "A label such as Ba1 counts that element's sites, in the structure's order.", "The formation energy is relative to bcc Ba, bcc Ta and O₂ molecules.", "Our list of phases has no other structure of this formula, so none was compared."], "values": {"formation_energy_eV_per_atom": -3.092, "energy_above_hull_meV_per_atom": 44, "cohesive_energy_eV_per_atom": 6.58, "band_gap_eV": 0.0, "states_at_fermi_level_per_eV_per_atom": 0.23, "unenhanced_sommerfeld_coefficient_mJ_per_K2_per_mol_of_atoms": 0.54, "density_g_per_cm3": 8.15, "volume_Å3_per_atom": 15.04, "magnetic_order": "none", "formation_energy_with_spin_orbit_eV_per_atom": -3.09, "band_gap_with_spin_orbit_eV": 0.0, "states_at_fermi_level_with_spin_orbit_per_eV_per_atom": 0.23, "dimensions_of_bonding": 3, "is_polar": false, "nearest_neighbours_Å": {"Ta–O": 2.04, "Ba–O": 2.68}, "neighbours": {"Ba1": "12 O (4 at 2.89 and 8 at 2.90 Å) [BaO₁₂ cuboctahedron]", "Ba2": "9 O (1 at 2.68, 4 at 2.85 and 4 at 2.89 Å)", "Ta": "6 O (4 at 2.04 and 2 at 2.06 Å) [TaO₆ octahedron]", "O1": "2 Ta at 2.06 Å (180° apart) and 4 Ba at 2.89 Å", "O2": "1 Ta at 2.06 Å and 5 Ba (1 at 2.68 and 4 at 2.89 Å)", "O3": "2 Ta at 2.04 Å (180° apart) and 4 Ba (2 at 2.85 and 2 at 2.90 Å)"}, "shortest_distances_of_other_pairs_Å": {"Ba–Ta": 3.5, "Ba–Ba": 3.99}, "lowest_mixture_of_other_formulas": [{"formula": "Ba4Ta2O9", "space_group": "P6_3/m", "share_of_atoms": 0.833, "formation_energy_eV_per_atom": -3.232, "structure_is_from": "the Materials Project"}, {"formula": "Ba5Ta4O15", "space_group": "P-3m1", "share_of_atoms": 0.133, "formation_energy_eV_per_atom": -3.315, "structure_is_from": "the Materials Project"}, {"formula": "Ta", "space_group": "P-42_1m", "share_of_atoms": 0.033, "formation_energy_eV_per_atom": -0.01, "lies_below_the_elements_reference": true, "structure_is_from": "the Materials Project"}], "energy_above_that_mixture_meV_per_atom": 44}, "structure": {"cell": {"a": 4.082, "c": 21.663}, "sites": [["Ba", "2a", 0, 0, 0], ["Ba", "4e", 0, 0, 0.1864], ["Ta", "4e", 0, 0, 0.4051], ["O", "2b", 0, 0, 0.5], ["O", "4e", 0, 0, 0.3102], ["O", "8g", 0, 0.5, 0.0948]], "relaxed_in": "r²SCAN", "before_relaxation": {"source": "a calculated one from the Alexandria database", "space_group": "I4/mmm", "cell": {"a": 4.131, "c": 21.819}, "sites": [["Ba", "2a", 0, 0, 0], ["Ba", "4e", 0, 0, 0.1856], ["Ta", "4e", 0, 0, 0.405], ["O", "2b", 0, 0, 0.5], ["O", "4e", 0, 0, 0.3104], ["O", "8g", 0, 0.5, 0.0948]]}}, "notes_on_the_results": {"notes": ["Through its 12 O, Ba1 shares faces with 6 Ba and 8 Ta, and corners with 12 Ba. Through its 9 O, Ba2 shares faces with 5 Ba and 4 Ta, edges with 4 Ba, and corners with 8 Ba and 1 Ta. Through its 6 O, Ta shares faces with 8 Ba, and corners with 1 Ba and 5 Ta (Ta–O–Ta 180°).", "The relaxed crystal is itself among the listed phases, one from Alexandria.", "Weak moments appear on a coarse mesh of k-points, but not on the finest."]}, "run_times": {"relaxation_and_ground_state": ["The learned potential PET-MAD, first guess at the structure, which DFT may not use (12 atoms): 17 s on 4 vCPUs (Intel Xeon).", "r²SCAN single point, 10 runs: from 7 s (12 atoms, 100 k-points, light settings) to 19 s (24 atoms, 50 k-points, spin-polarised, light settings) on 4 vCPUs (AMD EPYC), summing to 1.9 min.", "r²SCAN single point, 5 runs (spin-polarised): from 7 s (24 atoms, 64 k-points, light settings) to 14 s (24 atoms, 100 k-points, light settings) on 16 vCPUs (AMD EPYC), summing to 53 s.", "r²SCAN relaxation, 2 runs (12 atoms, 5 steps): 11 s (243 k-points, spin-polarised) and 12 s (576 k-points) on 16 vCPUs (AMD EPYC).", "r²SCAN single point with band energies (12 atoms, 256 k-points, bands at 119 k-points): 11 s on 16 vCPUs (AMD EPYC).", "r²SCAN single point with density of states (12 atoms, 147 k-points, 1,176-point k-mesh for the density of states): 9 s on 16 vCPUs (AMD EPYC).", "r²SCAN+SOC single point with density of states (12 atoms, 147 k-points, 1,176-point k-mesh for the density of states): 22 s on 16 vCPUs (AMD EPYC).", "Together these used 40 vCPU-minutes."]}}